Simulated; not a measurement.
{"formula": "CaB5O8(OH)·H2O", "space_group": "P2_1/c", "property": "point defect", "of": {"defect": "F on O's site", "site": ["O", "4e", 0.2149, 0.0718, 0.0677]}, "method": {"name": "r²SCAN+rVV10 supercell at one k-point, searched from several starting structures in PBEsol, corrected for its size, and set against HSE06's band edges", "program": "VASP 6.6.1, with our DFT code for the band edges and the permittivity, and pydefect 0.10.1 for the correction"}, "notes": ["Charges from +1 to −1 were calculated, in a supercell of 228 atoms whose images lie 11.2 Å apart. There, at one mean-value k-point, away from Γ, VASP relaxed 14 defect structures with PBEsol, and then, with r²SCAN+rVV10, the best at each charge that the defect held. A relaxation stops, often at its first step in the second functional, once it is predicted to gain under 4 meV more in the first or 8 meV in the second, and that gain is counted. One that runs out of steps may have up to 50 meV left. The size correction (after Kumagai and Oba) uses a static permittivity of 6.0 to 8.0 by axis. Of three sites it is on the one that is lowest at a charge of +1, by 0.06 and 1.82 eV in PBEsol. Its other charges were started only there, and on another site its levels may differ. Of the ten sites that O has, only three were calculated.", "The remaining notes are on the crystal's structure and ground state.", "The gap in r²SCAN+rVV10 is typically 20 to 30% too narrow, by our tests."], "caution": "Some of these results are doubtful; see the notes after them.", "structure": {"cell": {"a": 6.511, "b": 19.355, "c": 6.513, "beta": 119.4}, "sites": [["Ca", "4e", 0.1813, 0.1933, 0.0414], ["H", "4e", 0.1213, 0.0391, -0.0542], ["H", "4e", 0.1764, 0.5426, 0.093], ["H", "4e", 0.374, 0.0519, 0.1571], ["B", "4e", 0.0872, 0.155, 0.551], ["B", "4e", 0.2222, 0.6841, 0.3487], ["B", "4e", 0.3229, 0.6716, 0.0417], ["B", "4e", 0.3239, 0.0491, 0.6478], ["B", "4e", 0.4866, 0.6599, 0.7685], ["O", "4e", 0.0099, 0.1912, 0.3204], ["O", "4e", 0.0921, 0.6659, 0.8764], ["O", "4e", 0.1082, 0.0813, 0.5249], ["O", "4e", 0.2149, 0.0718, 0.0677], ["O", "4e", 0.2724, 0.6905, 0.5745], ["O", "4e", 0.3, 0.1884, 0.7257], ["O", "4e", 0.3337, 0.5217, 0.1632], ["O", "4e", 0.3902, 0.6721, 0.282], ["O", "4e", 0.4733, 0.5855, 0.7393], ["O", "4e", 0.5023, 0.6781, 0.9968]], "relaxed_in": "r²SCAN+rVV10", "starting_structure": "a measured one from the Crystallography Open Database"}, "values": {"host_band_gap_eV": 7.33, "stable_charges": [1, -1], "transition_levels": [{"charges": "+1/-1", "above_valence_band_eV": 3.81, "below_conduction_band_eV": 3.52}], "formation_energy_with_fermi_level_at_valence_band_top_eV": {"+1": -1.64, "-1": 5.97}, "formation_energy_with_fermi_level_in_mid_gap_eV": 2.03, "growth_for_these_energies": {"favours_the_defect": "most", "chemical_potentials_from_elements_at_0_K_eV": {"F": -3.34, "O": -1.85}, "in_equilibrium_with": ["the phases into which the crystal would decompose, in its place", "H₂ gas at 1000 K and 1 bar", "solid CaB₄O₇ from the Materials Project", "solid CaB₃O₄(OH)₃ from the Materials Project", "solid Ca₂B₁₀O₁₆[B(OH)₃](OH)₂·H₂O", "solid CaF₂ from the Materials Project"]}}, "ground_state": {"method": "r²SCAN+rVV10", "program": "our DFT code", "energy_above_hull_meV_per_atom": 8, "magnetic_order": "none"}, "notes_on_the_results": {"notes": ["Aligned by the mean electrostatic potential, HSE06's valence-band top lies 0.82 eV below r²SCAN+rVV10's, and its conduction-band bottom 0.46 eV above r²SCAN+rVV10's, whose gap is 6.04 eV with the supercell's settings. Unless it is said below, a deep level stays put while those edges move, so its depth changes by that edge's shift.", "The level (+1/−1) takes more than one electron at once (negative U), and there the charge 0 lies 2.08 eV higher.", "At a charge of +1, it has 1 H at 1.02 Å, where O had 2 H at 0.97 Å (of which 1 H is now 1.79 Å away), and lies 0.4 Å off the site, and 2 H atoms have moved 1.0 Å off their sites. At a charge of −1, it has 1 B at 1.54 Å and 1 Ca at 2.32 Å, where O had 2 H at 0.97 Å and 1 Ca at 2.36 Å (of which 2 H are now 2.48 to 2.74 Å away), and lies 1.5 Å off the site, and one H atom has moved 1.6 Å off its site.", "These energies put the crystal 8 meV per atom above its competing phases of other formulas, which is within the functional's error, so it is taken as level with them, which narrows the chemical potentials' range or fixes them.", "With the Fermi level at the valence-band top, the formation energy is 4.25 eV at a charge of 0. By these runs that charge is never stable.", "F₂, H₂ and O₂ are taken as no richer than at 1000 K and 1 bar, and all else is at 0 K. With the Fermi level less than 1.64 eV above the valence-band top, or less than 1.35 eV below the conduction-band bottom, its energy is below zero, so it would form until it had pushed the Fermi level back.", "Only the nearest neighbours are listed, so longer bonds may be left out. HSE06 often makes so wide a gap too narrow, by a few tenths of an eV or, in the widest, by over 2 eV, so levels may lie further from one edge or both than is given, and one just inside the true gap may be missed. The edges' error also passes into the formation energies of charged states, and of those with a shallow or localised carrier."], "on_the_method": {"known_error": "Twenty donors' levels were 0.15 eV from measured ones on average, but the seven deeper than 0.1 eV were 0.4 off and the worst 1.4; formation energies were 0.5 eV off for Schottky and Frenkel pairs, nearly all in halides, and a like calculation of neutral oxygen vacancies was 0.8 eV off."}}, "run_times": {"this_property": ["Our DFT code, r²SCAN single point, 2 runs (76 atoms): 13 s (12 k-points) and 36 s (72 k-points) on 16 vCPUs (AMD EPYC).", "Our DFT code, r²SCAN single point with band energies, 4 runs (76 atoms): from 15 s (12 k-points, bands at 10 k-points) to 41 s (12 k-points, bands at 54 k-points) on 16 vCPUs (AMD EPYC), summing to 97 s.", "Our DFT code, HSE06 single point with band energies (76 atoms, 9 k-points, bands at 1 k-point): 2.4 min on 32 vCPUs (AMD EPYC).", "Our DFT code, r²SCAN DFPT Γ-point phonons, permittivity and Born charges with their ground state (76 atoms, 12 k-points, further k-points of its own for the field's response): 4.3 min on 16 vCPUs (AMD EPYC).", "pydefect, finite-size charge corrections, 13 runs: 2 to 3 s each on 4 vCPUs, summing to 33 s.", "Its runs, timed or not, include those on the perfect crystal, and any on an element, but not those behind its hull of competing phases."]}}